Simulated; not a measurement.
{"formula": "SiP2O7", "space_group": "Pa-3", "property": "refractive index and optical absorption", "method": {"name": "r²SCAN by independent particles, moved to HSE06's gap, without excitons, local fields, phonons or spin–orbit coupling", "program": "dft", "known_error": "In our tests on 54 crystals with direct gaps over 1.2 eV, it missed the refractive index measured below the gap by 3% on average, while Abbe numbers were about a quarter too high, and absorption near the edge was often only half the measured."}, "notes": ["The onsets share the error of HSE06's gap. In our tests on 19 crystals other than halides to which it gave over 6 eV, HSE06 missed the measured gap, mostly an edge of absorption, by 0.65 eV on average, and was usually too narrow.", "The remaining notes are on the crystal's structure and ground state.", "A real form can lie above another if it is made at high pressure or temperature. DFT can also misrank two forms, as r²SCAN puts rutile above anatase, and hcp Co above bcc.", "The gap in r²SCAN is typically 20 to 30% too narrow, by our tests."], "structure": {"cell": {"a": 7.66}, "sites": [["Si", "4a", 0, 0, 0], ["P", "8c", 0.3805, 0.3805, 0.3805], ["O", "4b", 0.5, 0.5, 0.5], ["O", "24d", 0.0612, 0.6943, 0.3971]], "relaxed_in": "r²SCAN", "starting_structure": "a calculated one from the Materials Project"}, "values": {"refractive_index_at_long_wavelengths": 1.58, "electronic_permittivity": 2.51, "refractive_index_at_589_nm": 1.59, "abbe_number": 94, "onset_of_direct_absorption_at_1_per_μm_eV": 9.05, "onset_above_band_gap_eV": 1.11, "onset_of_direct_absorption_at_10_per_μm_eV": 9.7, "direct_absorption_at_589_nm_per_μm": 0, "efficiency_of_an_ideal_solar_cell_0.5_μm_thick_by_direct_absorption_percent": 0.0}, "ground_state": {"method": "r²SCAN", "program": "dft", "energy_above_hull_meV_per_atom": 39, "magnetic_order": "none"}, "notes_on_the_results": {"notes": ["Every transition is moved up by 1.25 eV, which makes the least direct gap 7.94 eV, as in HSE06. That is also its band gap.", "The transition across r²SCAN's least direct gap, at Γ, is forbidden or nearly so: its Kane energy 2|p|²/m is under 0.01 eV. The first transition at that point whose mean Kane energy is 1 eV or more lies 1.94 eV higher.", "Direct absorption that is under 1 per μm, but can still matter in a thick piece, begins at the least direct gap of 7.94 eV.", "Up to 15 eV, the mean ε₂, smoothed by 0.1 eV, has peaks of 3.2 at 11.2 eV and 3.1 at 12.0 eV.", "The remaining notes are on the crystal's structure and ground state.", "The crystal lies 39 meV per atom above another structure of this formula, a measured one (COD 8103663) in space group P2_1/c."]}, "run_times": {"this_property": ["HSE06 single point with band energies (40 atoms, 3×3×3 k-mesh, bands at 3 k-points): 40 s on 16 vCPUs (Intel Xeon).", "r²SCAN single point with independent-particle optics (40 atoms, 54 k-points, 230 bands, k·p interpolation between the k-points): 1.8 min on 4 vCPUs (Intel Xeon).", "r²SCAN single point with independent-particle optics (40 atoms, 54 k-points, 1 k-point for the optics, 80 empty bands): 41 s on 4 vCPUs (Intel Xeon).", "Together these used 21 vCPU-minutes."]}}